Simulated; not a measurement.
{"formula": "TiO2", "space_group": "I4_1/amd", "property": "point defect", "of": {"defect": "Ce on Ti's site"}, "method": {"name": "HSE06 supercell at one k-point, with the atoms relaxed from where r²SCAN left them after a search in PBEsol, and corrected for its size, with r²SCAN's changes of energy in a larger supercell of 144 atoms", "program": "VASP 6.6.1, with our DFT code for the band gap and the permittivities, and pydefect 0.10.1 for the correction", "known_error": "Levels of a 4f shell weren't checked against measurement, but in r²SCAN Eu's lay 1.1 and 2.9 eV nearer the valence band, in two crystals, than an empirical model of spectra puts them; those tests had no larger supercell and no relaxation in the hybrid."}, "notes": ["Charges from +4 to −2 were calculated, in a supercell of 72 atoms whose images lie 9.6 Å apart. There, at one mean-value k-point, away from Γ, VASP relaxed 26 defect structures with PBEsol, and then, with r²SCAN, the best at each charge that the defect held. A relaxation stops, often at its first step in the second functional, once it is predicted to gain under 4 meV more in the first or 8 meV in the second, and that gain is counted. One that runs out of steps may have up to 50 meV left. The size correction (after Kumagai and Oba) uses a static permittivity of 27 to 57 by axis.", "An electron that might trap itself beside it wasn't sought. Only the nearest neighbours are listed, so longer bonds may be left out.", "The remaining notes are on the crystal's structure and ground state.", "The gap in r²SCAN is typically 20 to 30% too narrow, by our tests."], "caution": "Some of these results are doubtful; see the notes after them.", "structure": {"origin_choice": 2, "cell": {"a": 3.778, "c": 9.583}, "sites": [["Ti", "4a", 0, 0.75, 0.125], ["O", "8e", 0, 0.25, 0.0823]], "relaxed_in": "r²SCAN", "starting_structure": "a measured one from the Crystallography Open Database"}, "values": {"host_band_gap_eV": 3.67, "stable_charges": null, "transition_levels": [{"charges": "+3/+1", "above_valence_band_eV": null, "below_conduction_band_eV": null}, {"charges": "+1/0", "above_valence_band_eV": 0.78, "below_conduction_band_eV": 2.89}]}, "ground_state": {"method": "r²SCAN", "program": "our DFT code", "energy_above_hull_meV_per_atom": 0, "magnetic_order": "none"}, "notes_on_the_results": {"notes": ["VASP then relaxed the perfect cell and five of the defect's structures in HSE06, on the same lattice. The perfect cell's atoms moved by up to 0.01 Å, which gained 0.03 eV, and the defect's structures were given the same moves beforehand. The valence-band top is the perfect cell's highest level, moved by r²SCAN's step from its k-point to the true top. The gap of 3.67 eV is HSE06's by our DFT code on r²SCAN's structure, plus the 0.03 eV by which relaxing widened it at the cell's k-point.", "The study in r²SCAN has these doubts. The energy at a charge of +4 turns on whether one of its orbitals shifts with a band edge from r²SCAN to HSE06, so neither that nor its levels are settled. The closed shell at a charge of +2 came out unstable beside a stable open one, from whose structure it wasn't started. So a lower form or spin of it may have been missed, and its energy and levels aren't settled. Whether a charge more positive than +3 is stable isn't known, since that turns on an energy that this method can't give. The hybrid started only from its structures, so a level beside a charge of +2 isn't settled here either.", "With r²SCAN, VASP also relaxed the states that are stable or nearly so in a larger supercell, of 144 atoms whose images lie 12.2 Å apart, and corrected them likewise. That changed their energies by +0.18 eV at +4, +0.12 eV at +3, +0.11 eV at +2, +0.03 eV at +1 and −0.02 eV at 0. HSE06 wasn't run in that cell, and its energies at those charges are given the same changes.", "As the Fermi level rises through the gap, the defect's charge seems to go from +3 to +1, then 0. (+3/+1) isn't settled, and came out 0.61 eV above the valence-band top and 3.05 eV below the conduction-band bottom. It takes more than one electron at once (negative U), and there the charge +2 lies 0.42 eV higher. (+1/0) lies 0.78 eV above the valence-band top and 2.89 eV below the conduction-band bottom. No negative state was found to be stable in the gap.", "Counting from the valence-band top, the study from r²SCAN's energies, in HSE06's gap of 3.64 eV on r²SCAN's structure, has (+4/+3) at 0.29 eV; (+3/+1) at 0.43 eV; (+1/0) at 0.74 eV. Not all of that study's levels are settled.", "At a charge of 0, it has 6 O at 2.12 to 2.22 Å, where Ti had 6 O at 1.93 to 1.98 Å. At a charge of +1, with one unpaired electron and 73% of the atoms' spin on one O, it has 6 O at 2.11 to 2.38 Å, where Ti had 6 O at 1.93 to 1.98 Å. At a charge of +3, with one unpaired electron and 83% of the atoms' spin on two O, it has 6 O at 2.04 to 2.39 Å, where Ti had 6 O at 1.93 to 1.98 Å, and lies 0.3 Å off the site, and one O atom has moved 1.4 Å off its site.", "At a charge of +4 it can rearrange, but the best such structure that was found misses being stable by 0.40 eV where it comes nearest: it has 4 O at 1.94 to 2.16 Å, where Ti had 6 O at 1.93 to 1.98 Å, and lies 0.6 Å off the site, and 2 O atoms have moved 0.8 Å off their sites.", "The defect's own relaxation in HSE06 gained 0.23 eV at +4, 0.13 eV at +3, 0.08 eV at +2, 0.06 eV at +1 and 0.01 eV at 0.", "The following capture's numbers are only for information, and aren't settled, since one of its two states isn't counted as stable. At a charge of +3 the defect can capture an electron from the conduction-band bottom, which frees 2.64 eV. The atoms then move, by 3.7 amu^½ Å in mass-weighted distance, and give 1.46 eV to phonons, so the emission peaks at 1.17 eV. Of that relaxation, 0.29 eV is the correction for the cell's size, mostly for the ions' polarisation beyond it. The motion and its forces are only those within the cell. By the forces that set off that motion, the phonons' mean energy is 85 meV, and so the Huang–Rhys factor is 17. That makes the band 0.83 eV wide at half its height in the cold, and 0.86 eV at 300 K. The two states' parabolas cross 0.24 eV up, which is the classical barrier to capture without light. Any error in HSE06's gap passes into these energies. This capture is at the level (+3/+2), 1.03 eV above the valence-band top and 2.64 eV below the conduction-band bottom. That isn't among the levels above, since the state at a charge of +2 misses being stable by 0.42 eV where it comes nearest. In that state, it has 6 O at 2.07 to 2.24 Å, where Ti had 6 O at 1.93 to 1.98 Å, and 2 O atoms have moved 0.9 Å off their sites.", "Where Ce has a partly filled d or f shell, its levels are less sure, since its starting structures and spins are r²SCAN's, and a hybrid too can misplace such a shell. Spin–orbit coupling is left out, though it is strong in the f shell of Ce.", "In the study in r²SCAN, but for the move of the valence-band top to HSE06's, the last hole at a charge of +1 is bound hardly more deeply, if at all, than one that traps itself in the perfect crystal, which gains 0.35 eV with its self-interaction avoided. So it may belong or pass to the host, and that charge may not be stable. In such a compound of Ti, HSE06's gap may be too wide as well as too narrow, and the levels' depths err with it."]}, "run_times": {"this_property": ["Our DFT code, r²SCAN single point (6 atoms, 147 k-points): 3 s on 4 vCPUs (AMD EPYC).", "Our DFT code, HSE06 single point with band energies (6 atoms, 147 k-points, bands at 5 k-points): 23 s on 16 vCPUs (AMD EPYC).", "Our DFT code, r²SCAN single point with band energies (6 atoms, 243 k-points, bands at 4 k-points): 7 s on 4 vCPUs (AMD EPYC).", "Our DFT code, r²SCAN DFPT Γ-point phonons, permittivity and Born charges with their ground state (6 atoms, 200 k-points, further k-points of its own for the field's response): 23 s on 4 vCPUs (Intel Xeon).", "pydefect, finite-size charge corrections, 38 runs: 1 to 3 s each on 4 vCPUs, summing to 84 s.", "Its runs, timed or not, include those on the perfect crystal, and the semilocal search for the defect's structures."]}}